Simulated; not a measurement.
{"material": "amorphous Nb₁O₁.₅₂N₀.₆₅ on monolayer MoTe₂", "family": "amorphous insulators on monolayer channels", "design": {"channel": "MoTe2", "host": "Nb", "guest": null, "share": 0.5, "nitrogen": 0.3}, "what": "one periodic stack of amorphous Nb₁O₁.₅₂N₀.₆₅ and monolayer MoTe₂, with two interfaces", "formula": "Mo12Nb44H8N30O69Te24", "method": "A stack is periodic, with one perfect trigonal prismatic sheet of 12 formula units between the two faces of a film of the insulator. The film was melted and quenched alone by the learned potential PET-MAD, with every mass set to 25 u, and four hydrogens on each face, which extra anions balance (two H₂O in an oxide). Restraints kept it within 21 Å, the anions apart, and each hydrogen on an anion near its face. That potential, with D3's dispersion, laid the sheet on the film and set the stack's height. Then r²SCAN+rVV10 relaxed its atoms for up to about eight steps at Γ, and r²SCAN at one other k-point lined up the sheet and the film's middle by the potentials at their atoms. The insulator's edges are medians over 6 cells of the glass alone, which PET-MAD quenched and r²SCAN relaxed. They are from PBE0 with 1/ε∞ of exact exchange, in one snapshot of PET-MAD's zero-point and 300 K vibrations. The sheet is cut from the 2H crystal, as r²SCAN+rVV10 relaxes that. Its edges are the free sheet's in HSE06, each moved as spin–orbit coupling moves r²SCAN's. The code is our DFT code, but for the crystal, the spin–orbit shifts and the glass's ε∞, which are VASP's.", "check_against_measurements": {"summary": "This method failed its check, against 20 barriers for holes by photoemission on MoS₂ and WS₂ of one or more layers. A change of insulator was 1.31 eV off (root mean square), where 0.5 was allowed and predicting no change gives 1.28. The values were 1.0 eV off, and the worst, one each of TiO₂ and ZnO, 2.5 eV. Three changes of channel on silica were 0.95 eV off, against 0.57. Six conduction edges by internal photoemission were from 0.4 eV too low to 1.4 eV too high. These figures are from before hydrogen was tethered to the anions in the melt. The channel's gap, which the barrier for electrons subtracts, is unchecked, as are the density, the permittivity and the bonds.", "properties": {}}, "caveats": ["The barriers rest on the dipoles of the film's faces, which the potential and the assumed amount of hydrogen set, and the standard errors leave that out. The potential feels no long-range field, and nothing keeps a film unpolarised. So a stack's barriers are for the film's middle, between faces whose own can differ by 2 eV. An insulator that is grown on a sheet may meet it quite differently, and its screening of the sheet's gap isn't included.", "A stack has a gap if r²SCAN gives it over 0.3 eV at its one k-point. The others are averaged in, and the mean is unsound if they are the majority.", "By our own rule, a cell is partly crystallised if its cations' strongest Bragg peak is over half a perfect crystal's. Glassy ones have 0.15 to 0.4 of it, and some lie between.", "The hybrid's gaps of these glasses can miss those of real films by about 2 eV either way. Silica's is 9.9 eV against a measured 8.9 (Afanas'ev and Stesmans, 2000).", "The quick quench leaves defects in some films, such as molecules of water, or silicon with under four anions."], "this_stack": {"electron_barrier_ev": -0.21, "hole_barrier_ev": 2.441, "r2scan_gap_at_one_k_point_ev": 0.769}, "mean_of_all_stacks": {"electron_barrier_ev": -0.351, "hole_barrier_ev": 2.582, "percent_with_a_gap": 81.25}, "partly_crystallised": false, "strongest_bragg_peak_of_the_cations": 0.215, "closest_pair_across_without_hydrogen": {"atoms": "Te–O", "angstrom": 3.1}, "hydrogens_on_no_anion": 0, "oxygens_with_two_or_more_hydrogens": 2, "quench_ps": 14.1, "structure_from_learned_potential": {"lattice_angstrom": [[12.271, 0.0, 0.0], [-6.135, 10.627, 0.0], [0.0, 0.0, 25.96]], "sites_fractional": [["Mo", 0.1573, 0.7004, 0.0687], ["Te", 0.8227, 0.3649, 0.0001], ["Te", 0.8241, 0.3656, 0.1385], ["Mo", 0.324, 0.0322, 0.0698], ["Te", 0.9895, 0.699, 0.0], ["Te", 0.9905, 0.6984, 0.1383], ["Mo", 0.1555, 0.199, 0.0697], ["Te", 0.8234, 0.8652, 0.0004], ["Te", 0.8229, 0.8653, 0.1388], ["Mo", 0.3241, 0.5342, 0.0693], ["Te", 0.9897, 0.1983, 0.9999], ["Te", 0.9896, 0.1991, 0.1385], ["Mo", 0.4901, 0.8652, 0.07], ["Te", 0.1569, 0.5324, 0.9997], ["Te", 0.1568, 0.5344, 0.1372], ["Mo", 0.4897, 0.3645, 0.0691], ["Te", 0.1558, 0.0318, 0.0015], ["Te", 0.1569, 0.0324, 0.1388], ["Mo", 0.6565, 0.6988, 0.0694], ["Te", 0.3222, 0.3663, 0.001], ["Te", 0.323, 0.3664, 0.1372], ["Mo", 0.8234, 0.0322, 0.0696], ["Te", 0.4904, 0.6996, 0.0001], ["Te", 0.4903, 0.6984, 0.1395], ["Mo", 0.6566, 0.1988, 0.0698], ["Te", 0.3252, 0.8669, 0.9999], ["Te", 0.3231, 0.8651, 0.1387], ["Mo", 0.8235, 0.5317, 0.0693], ["Te", 0.4898, 0.1975, 0.0001], ["Te", 0.4898, 0.1989, 0.1388], ["Mo", 0.9892, 0.8649, 0.07], ["Te", 0.656, 0.5311, 0.9999], ["Te", 0.6562, 0.5313, 0.138], ["Mo", 0.9899, 0.3654, 0.069], ["Te", 0.6558, 0.0314, 0.0008], ["Te", 0.657, 0.0322, 0.139], ["N", 0.5974, 0.0563, 0.6843], ["Nb", 0.4855, 0.4129, 0.3113], ["O", 0.58, 0.2816, 0.5422], ["N", 0.2465, 0.3039, 0.5054], ["O", 0.1782, 0.5148, 0.329], ["N", 0.3993, 0.9312, 0.3655], ["N", 0.1588, 0.6924, 0.8216], ["O", 0.613, 0.3165, 0.8721], ["N", 0.3777, 0.606, 0.6256], ["O", 0.4924, 0.4872, 0.8223], ["O", 0.3686, 0.2828, 0.8983], ["O", 0.5206, 0.2849, 0.3125], ["N", 0.8216, 0.6964, 0.4133], ["O", 0.0794, 0.3501, 0.6423], ["Nb", 0.2965, 0.6453, 0.5632], ["Nb", 0.4215, 0.0092, 0.6683], ["N", 0.7338, 0.5223, 0.5042], ["N", 0.1532, 0.5764, 0.6289], ["O", 0.0476, 0.7317, 0.6284], ["N", 0.2431, 0.6386, 0.7226], ["Nb", 0.0612, 0.7243, 0.554], ["N", 0.1802, 0.8934, 0.4195], ["Nb", 0.3164, 0.313, 0.4291], ["Nb", 0.473, 0.3311, 0.8456], ["Nb", 0.6131, 0.9611, 0.3662], ["O", 0.4481, 0.0478, 0.5964], ["Nb", 0.0052, 0.7194, 0.4121], ["O", 0.0078, 0.6051, 0.727], ["O", 0.5572, 0.5348, 0.3729], ["O", 0.6381, 0.6081, 0.6734], ["N", 0.471, 0.3796, 0.4633], ["N", 0.3908, 0.1946, 0.797], ["N", 0.7817, 0.0577, 0.6136], ["O", 0.0455, 0.4499, 0.4438], ["Nb", 0.4806, 0.6215, 0.7868], ["Nb", 0.3449, 0.8478, 0.4259], ["Nb", 0.2343, 0.5073, 0.6781], ["Nb", 0.8687, 0.445, 0.7623], ["Nb", 0.7615, 0.4138, 0.5433], ["O", 0.9837, 0.4393, 0.8061], ["O", 0.5064, 0.4723, 0.5708], ["N", 0.6519, 0.7854, 0.4048], ["N", 0.2148, 0.7404, 0.5458], ["Nb", 0.0644, 0.2343, 0.7287], ["O", 0.4165, 0.9677, 0.7523], ["O", 0.4261, 0.5742, 0.7206], ["Nb", 0.9095, 0.9127, 0.5257], ["O", 0.3281, 0.3231, 0.3533], ["Nb", 0.1437, 0.7064, 0.6798], ["N", 0.2397, 0.4262, 0.4234], ["O", 0.9816, 0.2602, 0.5415], ["Nb", 0.5429, 0.6913, 0.6549], ["O", 0.6595, 0.2933, 0.6691], ["N", 0.3632, 0.9609, 0.4864], ["Nb", 0.0709, 0.765, 0.7873], ["O", 0.1155, 0.9043, 0.5429], ["N", 0.4894, 0.0548, 0.8526], ["O", 0.6382, 0.0896, 0.522], ["O", 0.5405, 0.8216, 0.3202], ["O", 0.768, 0.7768, 0.3117], ["N", 0.3598, 0.3624, 0.2573], ["Nb", 0.1964, 0.5493, 0.399], ["O", 0.9278, 0.7831, 0.7614], ["O", 0.6502, 0.5582, 0.275], ["O", 0.4454, 0.7363, 0.5207], ["Nb", 0.2312, 0.3939, 0.3023], ["O", 0.7132, 0.3085, 0.7857], ["Nb", 0.9072, 0.0212, 0.6537], ["Nb", 0.5007, 0.6789, 0.3635], ["Nb", 0.6508, 0.1924, 0.8429], ["O", 0.9503, 0.5247, 0.5633], ["Nb", 0.4017, 0.3234, 0.5329], ["O", 0.1187, 0.4085, 0.7414], ["O", 0.3485, 0.1427, 0.5218], ["O", 0.2489, 0.3387, 0.6984], ["O", 0.4997, 0.1709, 0.4145], ["Nb", 0.1744, 0.5641, 0.791], ["O", 0.9716, 0.0183, 0.5839], ["N", 0.7854, 0.0025, 0.367], ["N", 0.9958, 0.1895, 0.4451], ["O", 0.0858, 0.2621, 0.3303], ["O", 0.8533, 0.7522, 0.5542], ["Nb", 0.9397, 0.168, 0.3779], ["O", 0.8262, 0.8627, 0.6826], ["O", 0.324, 0.8421, 0.656], ["O", 0.1633, 0.923, 0.8189], ["O", 0.2886, 0.0675, 0.3297], ["O", 0.5495, 0.921, 0.438], ["Nb", 0.6443, 0.4317, 0.67], ["N", 0.8859, 0.1364, 0.7007], ["O", 0.6339, 0.7354, 0.5927], ["Nb", 0.2943, 0.2255, 0.6683], ["O", 0.7232, 0.4966, 0.6051], ["N", 0.6665, 0.7063, 0.7777], ["O", 0.6167, 0.1016, 0.3323], ["Nb", 0.5588, 0.9392, 0.7516], ["O", 0.7555, 0.5254, 0.7268], ["O", 0.7206, 0.4278, 0.4089], ["O", 0.3139, 0.5631, 0.8213], ["N", 0.1727, 0.4857, 0.5376], ["O", 0.0069, 0.9405, 0.4672], ["O", 0.1696, 0.8386, 0.7264], ["Nb", 0.6075, 0.8071, 0.4782], ["N", 0.7632, 0.9283, 0.5066], ["O", 0.2969, 0.2415, 0.6008], ["Nb", 0.4886, 0.0967, 0.5285], ["O", 0.9574, 0.5626, 0.3818], ["Nb", 0.1141, 0.3379, 0.4816], ["Nb", 0.7726, 0.709, 0.7297], ["O", 0.6759, 0.0668, 0.7903], ["O", 0.0014, 0.0287, 0.3604], ["Nb", 0.151, 0.0103, 0.3734], ["Nb", 0.0298, 0.4201, 0.5888], ["O", 0.4045, 0.5451, 0.3117], ["N", 0.226, 0.1258, 0.4309], ["Nb", 0.8658, 0.3972, 0.4181], ["O", 0.7752, 0.1944, 0.8876], ["N", 0.8176, 0.2857, 0.5973], ["Nb", 0.676, 0.547, 0.4322], ["Nb", 0.3498, 0.032, 0.8127], ["O", 0.2822, 0.046, 0.8933], ["Nb", 0.6684, 0.618, 0.5509], ["N", 0.3805, 0.6873, 0.4059], ["O", 0.0015, 0.8331, 0.3572], ["Nb", 0.4703, 0.1166, 0.3517], ["O", 0.9052, 0.6012, 0.8171], ["Nb", 0.8017, 0.1495, 0.5544], ["O", 0.4678, 0.3481, 0.6803], ["Nb", 0.7671, 0.1896, 0.667], ["O", 0.0658, 0.1755, 0.7884], ["O", 0.8095, 0.3371, 0.4884], ["N", 0.8585, 0.2718, 0.3779], ["O", 0.5042, 0.7936, 0.7927], ["O", 0.1555, 0.3905, 0.2375], ["N", 0.6179, 0.6496, 0.4877], ["Nb", 0.2135, 0.9937, 0.4836], ["O", 0.9946, 0.689, 0.4822], ["O", 0.086, 0.1115, 0.6788], ["Nb", 0.8373, 0.8531, 0.3697], ["O", 0.8725, 0.3495, 0.7068], ["O", 0.3264, 0.089, 0.6837], ["O", 0.5754, 0.8317, 0.6941], ["O", 0.1779, 0.6939, 0.419], ["H", 0.3276, 0.2723, 0.2447], ["H", 0.0785, 0.3932, 0.2415], ["H", 0.7024, 0.6499, 0.2893], ["H", 0.6588, 0.5606, 0.2377], ["H", 0.3099, 0.1367, 0.9007], ["H", 0.8441, 0.187, 0.8736], ["H", 0.9349, 0.5751, 0.8464], ["H", 0.1924, 0.0053, 0.8872]]}, "structure_after_r2scan": {"lattice_angstrom": [[12.271, 0.0, 0.0], [-6.135, 10.627, 0.0], [0.0, 0.0, 25.96]], "sites_fractional": [["Mo", 0.1291, 0.7197, 0.0691], ["Te", 0.7959, 0.384, 0.9994], ["Te", 0.7974, 0.3861, 0.1389], ["Mo", 0.2977, 0.051, 0.0697], ["Te", 0.9635, 0.7189, 0.9991], ["Te", 0.9625, 0.7179, 0.1387], ["Mo", 0.1297, 0.2204, 0.069], ["Te", 0.7961, 0.8851, 0.9995], ["Te", 0.7954, 0.8839, 0.1387], ["Mo", 0.298, 0.5531, 0.0687], ["Te", 0.9625, 0.2181, 0.9998], ["Te", 0.9626, 0.2182, 0.1383], ["Mo", 0.4607, 0.8825, 0.0701], ["Te", 0.1294, 0.5521, 0.9999], ["Te", 0.1301, 0.5526, 0.1376], ["Mo", 0.4613, 0.3821, 0.0682], ["Te", 0.1295, 0.0516, 0.0012], ["Te", 0.1295, 0.0524, 0.1383], ["Mo", 0.6287, 0.7198, 0.0686], ["Te", 0.2959, 0.3858, 0.999], ["Te", 0.2982, 0.3867, 0.1368], ["Mo", 0.7967, 0.0509, 0.0694], ["Te", 0.4627, 0.7194, 0.9992], ["Te", 0.4628, 0.7173, 0.1392], ["Mo", 0.6305, 0.2194, 0.07], ["Te", 0.2968, 0.8848, 0.9999], ["Te", 0.2951, 0.8841, 0.1393], ["Mo", 0.7986, 0.5517, 0.0685], ["Te", 0.4642, 0.2159, 0.0002], ["Te", 0.4631, 0.2183, 0.1391], ["Mo", 0.961, 0.8831, 0.0693], ["Te", 0.6292, 0.5508, 0.9996], ["Te", 0.6295, 0.5512, 0.136], ["Mo", 0.9617, 0.3843, 0.069], ["Te", 0.6277, 0.0496, 0.0015], ["Te", 0.6295, 0.0509, 0.1388], ["N", 0.6029, 0.0558, 0.686], ["Nb", 0.4921, 0.4064, 0.3087], ["O", 0.5868, 0.2772, 0.543], ["N", 0.2555, 0.2957, 0.5033], ["O", 0.1847, 0.5086, 0.3289], ["N", 0.4068, 0.9248, 0.3651], ["N", 0.1615, 0.6846, 0.823], ["O", 0.6136, 0.3129, 0.873], ["N", 0.3893, 0.6086, 0.6258], ["O", 0.5001, 0.4864, 0.8195], ["O", 0.3707, 0.2863, 0.8959], ["O", 0.5278, 0.2789, 0.3091], ["N", 0.8308, 0.6903, 0.4145], ["O", 0.0824, 0.3412, 0.6428], ["Nb", 0.3052, 0.6422, 0.5637], ["Nb", 0.4253, 0.0043, 0.6701], ["N", 0.7418, 0.5171, 0.5036], ["N", 0.1614, 0.5713, 0.6297], ["O", 0.05, 0.7201, 0.6296], ["N", 0.2551, 0.6375, 0.723], ["Nb", 0.0673, 0.7225, 0.5554], ["N", 0.1893, 0.8889, 0.4195], ["Nb", 0.326, 0.31, 0.4281], ["Nb", 0.4775, 0.33, 0.8448], ["Nb", 0.6219, 0.9528, 0.3663], ["O", 0.4563, 0.0417, 0.5977], ["Nb", 0.0156, 0.7142, 0.4133], ["O", 0.0187, 0.5961, 0.7293], ["O", 0.563, 0.5265, 0.3724], ["O", 0.6446, 0.6028, 0.673], ["N", 0.4793, 0.372, 0.4629], ["N", 0.3968, 0.1905, 0.7967], ["N", 0.7879, 0.0529, 0.6141], ["O", 0.0559, 0.4456, 0.4444], ["Nb", 0.4876, 0.62, 0.7864], ["Nb", 0.3564, 0.8453, 0.4259], ["Nb", 0.2465, 0.5072, 0.6793], ["Nb", 0.8734, 0.4368, 0.7637], ["Nb", 0.7707, 0.4113, 0.5439], ["O", 0.9873, 0.4283, 0.8077], ["O", 0.5149, 0.4664, 0.5704], ["N", 0.6581, 0.7778, 0.4051], ["N", 0.2197, 0.7349, 0.5476], ["Nb", 0.0693, 0.2321, 0.7275], ["O", 0.4185, 0.9637, 0.7521], ["O", 0.4342, 0.5717, 0.7191], ["Nb", 0.9158, 0.9072, 0.5255], ["O", 0.3336, 0.316, 0.3523], ["Nb", 0.1526, 0.701, 0.6806], ["N", 0.251, 0.4243, 0.423], ["O", 0.9887, 0.2592, 0.5406], ["Nb", 0.5532, 0.6922, 0.6561], ["O", 0.6683, 0.291, 0.6677], ["N", 0.3746, 0.9619, 0.4855], ["Nb", 0.0743, 0.757, 0.7875], ["O", 0.1255, 0.9015, 0.5437], ["N", 0.4887, 0.0458, 0.8541], ["O", 0.6464, 0.0848, 0.5222], ["O", 0.552, 0.8153, 0.3193], ["O", 0.7801, 0.7746, 0.3123], ["N", 0.3648, 0.3552, 0.2561], ["Nb", 0.205, 0.5457, 0.3985], ["O", 0.9322, 0.7754, 0.7626], ["O", 0.6541, 0.5552, 0.2718], ["O", 0.4518, 0.7324, 0.5201], ["Nb", 0.2382, 0.3881, 0.3019], ["O", 0.7193, 0.3046, 0.7877], ["Nb", 0.9124, 0.0164, 0.6537], ["Nb", 0.5096, 0.6717, 0.3629], ["Nb", 0.6494, 0.1866, 0.8455], ["O", 0.9573, 0.5184, 0.5633], ["Nb", 0.4103, 0.3171, 0.5324], ["O", 0.1252, 0.4069, 0.7405], ["O", 0.3561, 0.137, 0.523], ["O", 0.2569, 0.3379, 0.6981], ["O", 0.5029, 0.1688, 0.41], ["Nb", 0.1759, 0.5574, 0.7914], ["O", 0.9761, 0.0143, 0.5827], ["N", 0.7945, 0.9971, 0.3689], ["N", 0.0089, 0.1857, 0.4457], ["O", 0.0933, 0.2573, 0.3319], ["O", 0.8626, 0.747, 0.5541], ["Nb", 0.9489, 0.163, 0.3786], ["O", 0.8302, 0.855, 0.6813], ["O", 0.3285, 0.8363, 0.6565], ["O", 0.1659, 0.9132, 0.8194], ["O", 0.2956, 0.0584, 0.3286], ["O", 0.5577, 0.9147, 0.4381], ["Nb", 0.6506, 0.4273, 0.6692], ["N", 0.8887, 0.1264, 0.7023], ["O", 0.6435, 0.7321, 0.5924], ["Nb", 0.2993, 0.2226, 0.6677], ["O", 0.7325, 0.4961, 0.6048], ["N", 0.6706, 0.7053, 0.7741], ["O", 0.6262, 0.094, 0.3337], ["Nb", 0.563, 0.9378, 0.7537], ["O", 0.763, 0.5193, 0.7258], ["O", 0.7297, 0.4236, 0.4087], ["O", 0.3179, 0.5595, 0.8193], ["N", 0.1828, 0.4805, 0.5393], ["O", 0.0158, 0.9355, 0.4678], ["O", 0.1735, 0.832, 0.7267], ["Nb", 0.6139, 0.8001, 0.479], ["N", 0.7712, 0.9243, 0.506], ["O", 0.3013, 0.2416, 0.6004], ["Nb", 0.4974, 0.0927, 0.5303], ["O", 0.9676, 0.5573, 0.3823], ["Nb", 0.1235, 0.3341, 0.4824], ["Nb", 0.78, 0.704, 0.7285], ["O", 0.6793, 0.0659, 0.7918], ["O", 0.0095, 0.0232, 0.3616], ["Nb", 0.1596, 0.005, 0.3727], ["Nb", 0.0387, 0.4161, 0.5903], ["O", 0.4115, 0.5374, 0.3113], ["N", 0.2359, 0.1204, 0.4304], ["Nb", 0.8757, 0.3928, 0.4186], ["O", 0.7662, 0.1847, 0.8924], ["N", 0.8233, 0.2804, 0.5972], ["Nb", 0.6828, 0.5395, 0.432], ["Nb", 0.3518, 0.028, 0.8144], ["O", 0.282, 0.0499, 0.8913], ["Nb", 0.6759, 0.6145, 0.5521], ["N", 0.389, 0.682, 0.4043], ["O", 0.0104, 0.8279, 0.3584], ["Nb", 0.4787, 0.1116, 0.3481], ["O", 0.9057, 0.5904, 0.8168], ["Nb", 0.8096, 0.1461, 0.5547], ["O", 0.4737, 0.3428, 0.6789], ["Nb", 0.7736, 0.1832, 0.6674], ["O", 0.0788, 0.174, 0.7862], ["O", 0.816, 0.3329, 0.4884], ["N", 0.8675, 0.2667, 0.3786], ["O", 0.5113, 0.7922, 0.7937], ["O", 0.1571, 0.3751, 0.2377], ["N", 0.6215, 0.6424, 0.4888], ["Nb", 0.2214, 0.9894, 0.4827], ["O", 0.0023, 0.6817, 0.4829], ["O", 0.091, 0.1092, 0.6775], ["Nb", 0.8463, 0.8468, 0.3708], ["O", 0.878, 0.3415, 0.7074], ["O", 0.3312, 0.0855, 0.6831], ["O", 0.5803, 0.8315, 0.6944], ["O", 0.1875, 0.6908, 0.4194], ["H", 0.333, 0.2668, 0.2413], ["H", 0.0726, 0.362, 0.2398], ["H", 0.7095, 0.6429, 0.2869], ["H", 0.6521, 0.5618, 0.2341], ["H", 0.3082, 0.1397, 0.8995], ["H", 0.856, 0.222, 0.8873], ["H", 0.929, 0.5667, 0.8488], ["H", 0.1913, 0.0054, 0.8875]]}, "definitions": "The barrier for holes is the channel's valence edge less the insulator's, and that for electrons is the insulator's conduction edge less the channel's. By our own rule, the glass's valence edge passes over one filled level for every 20 anions, which in oxides usually puts it 0.2 to 0.7 eV under the highest, and with nitrogen can put it further. Its conduction edge passes over up to as many empty levels that are spread over fewer than ten atoms.", "run_times": ["r²SCAN and HSE06 on the channel in our DFT code, 2 runs (3 to 12 atoms): 17 to 235 s each on 16 vCPUs (AMD EPYC, Intel Xeon).", "melt, quench and vibrations of the glass with PET-MAD, 6 runs (102 atoms): 967 to 1,585 s each on 4 vCPUs (AMD EPYC, Intel Xeon).", "r²SCAN relaxation of the glass in our DFT code, 6 runs (102 atoms): 136 to 446 s each on 16 vCPUs (AMD EPYC).", "levels of the glass in our DFT code, once with HSE06 and twice with dielectric-dependent PBE0, 6 runs (102 atoms): 248 to 392 s each on 16 vCPUs (AMD EPYC).", "melt and quench of the film with PET-MAD, 16 runs (151 atoms): 1,880 to 4,474 s each on 4 vCPUs (AMD EPYC).", "relaxation of the sheet on the film with PET-MAD and D3, 16 runs (187 atoms): 391 to 806 s each on 4 vCPUs (AMD EPYC).", "r²SCAN+rVV10 relaxation of the stack in our DFT code, 16 runs (187 atoms): 112 to 681 s each on 16 vCPUs (AMD EPYC, Intel Xeon)."]}